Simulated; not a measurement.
{"material": "bilayer ThTe₂I₂", "family": "van der Waals bilayers", "design": {"layer": "ThTe2I2"}, "joint": "bilayer ThTe₂I₂", "method": "Two layers in vacuum, at 0 K, with their atoms and lattice relaxed in r²SCAN+rVV10 (PAW, 500 eV, and 700 eV for the lattice). They are also pressed up to 1.2 Å closer and relaxed again, and the lower minimum is kept. Stiffnesses are those between the layers' centres of mass, with each plane of atoms free to move as a whole, and that for shear is the mean of two directions. The parted layers keep the joint's lattice. Where a crystal has two unlike gaps that alternate, only one is calculated. Band gaps are found on a k-mesh, where any spin–orbit shift is r²SCAN's, and any shift to HSE06 is interpolated from a mesh that may be coarser. Energies and forces have no spin–orbit coupling or dipole correction. No other stacking, magnetic order or charge-density wave is sought.", "check_against_measurements": {"summary": "Against the shear modes of few-layer graphene, hBN and 18 stacks of chalcogenides, measured by Raman scattering or pump and probe, the mean shear stiffness was 38% off in a change between two of them, and it met the check's bar only without Bi₂Te₃ (Zhao et al., 2014), which had been set aside beforehand. It was too low in every case, and by 26 to 62% in the tellurides, among them MnBi₂Te₄ (Bartram et al., 2022), the only magnet or ternary, and one crystal's softer direction was threefold off (Froehlicher et al., 2017). Against breathing modes the normal stiffness was too low in 17 of 20 crystals, and most of its error is from Bi₂Te₃ and MnBi₂Te₄, whose measurements others contradict. The gap was 0.15 Å wider on average than 26 bulk crystals' (Crystallography Open Database), or 0.08 Å without the four whose outermost atoms are pnictogens. The work of separation missed its bar, and at 0.19 J/m² off in a change did no better than predicting none.", "properties": {"shear stiffness": {"bar": "met", "least_change_taken_as_resolved": "40%"}, "normal stiffness": {"bar": "missed, with an error in a change of 76% on all 20 crystals, against a bar of 28%, and 104% for predicting no change", "least_change_taken_as_resolved": "80%"}, "gap between the layers": {"bar": "missed, with an error in a change of 0.33 Å, against a bar of 0.15, and 0.64 for predicting no change", "least_change_taken_as_resolved": "0.35 Å"}}, "failed": {"work of separation": "an error in a change of 0.19 J/m², against a bar of 0.10 and 0.19 for predicting no change"}}, "start": "The layers began as they lie in a library's structure of the crystal, which a learned potential had relaxed. Their gap began at 2.63 Å. Once relaxed, they were pressed 1.2 Å closer and relaxed again, which led to the same energy, within 0.002 J/m².", "spins": "The calculation has no spin polarisation.", "k_mesh": [8, 8], "values": {"normal_stiffness_GPa_per_nm": 32.4, "breathing_mode_per_cm": 20.3, "breathing_mode_share_of_rigid_motion": 0.98, "shear_stiffness_GPa_per_nm": 9.8, "shear_modes_per_cm": [9.6, 12.3], "gap_between_outermost_nuclei_angstrom": 2.316, "nearest_atoms": "Te–Te", "nearest_distance_angstrom": 3.71, "work_of_separation_J_per_m2": 0.216, "rigid_pull_angstrom_and_J_per_m2": [[-0.3595, 0.0329], [-0.1795, 0.0069], [0.0005, 0.0], [0.1805, 0.0051], [0.3605, 0.0172], [0.5405, 0.0331], [0.7205, 0.0505], [0.9005, 0.0678], [1.0805, 0.0843]], "one_layer_as_it_lies_in_the_joint": {"method": "HSE06 plus r²SCAN's spin–orbit shift", "band_gap_eV": 2.13}, "bilayer": {"method": "HSE06 plus r²SCAN's spin–orbit shift", "band_gap_eV": 1.75}}, "structure_before_relaxing": {"lattice_angstrom": [[7.8107, 0.0, 0.0], [-3.9054, 7.2368, 0.0], [0.0, 0.0, 27.0]], "symbols": ["Th", "Te", "Te", "I", "I", "Te", "Te", "I", "I", "Th", "Th", "Te", "Te", "I", "I", "Te", "Te", "I", "I", "Th"], "positions_angstrom": [[3.905, 5.169, 9.708], [0.089, 0.0, 7.23], [2.3, 0.0, 8.849], [-1.444, 4.2, 11.578], [1.444, 4.2, 7.837], [7.721, 0.0, 12.186], [5.511, 0.0, 10.566], [2.462, 3.037, 11.578], [5.349, 3.037, 7.837], [0.0, 2.067, 9.708], [-1.411, 5.169, 17.292], [2.583, 0.0, 14.814], [4.794, 0.0, 16.434], [1.05, 4.2, 19.163], [3.938, 4.2, 15.422], [2.405, 0.0, 19.77], [0.194, 0.0, 18.151], [4.956, 3.037, 19.163], [0.033, 3.037, 15.422], [2.494, 2.067, 17.292]], "layer": [0, 0, 0, 0, 0, 0, 0, 0, 0, 0, 1, 1, 1, 1, 1, 1, 1, 1, 1, 1]}, "structure": {"lattice_angstrom": [[7.7037, 0.0, 0.0], [-3.8519, 7.1766, 0.0], [0.0, 0.0, 27.0]], "symbols": ["Th", "Te", "Te", "I", "I", "Te", "Te", "I", "I", "Th", "Th", "Te", "Te", "I", "I", "Te", "Te", "I", "I", "Th"], "positions_angstrom": [[3.72, 5.128, 9.853], [-0.013, 0.0, 7.383], [2.177, 0.0, 9.021], [-1.535, 4.175, 11.716], [1.266, 4.193, 7.978], [7.483, 0.0, 12.342], [5.267, 0.0, 10.73], [2.317, 3.001, 11.716], [5.117, 2.983, 7.978], [-0.132, 2.049, 9.853], [-1.26, 5.128, 17.146], [2.68, 0.0, 14.658], [4.897, 0.0, 16.269], [1.194, 4.193, 19.022], [3.995, 4.175, 15.284], [2.473, 0.0, 19.616], [0.283, 0.0, 17.979], [5.046, 2.983, 19.022], [0.143, 3.001, 15.284], [2.592, 2.049, 17.146]], "layer": [0, 0, 0, 0, 0, 0, 0, 0, 0, 0, 1, 1, 1, 1, 1, 1, 1, 1, 1, 1]}, "run_times": ["r²SCAN+rVV10 relaxation of the lattice in the DFT code, 2 runs (20 atoms): 353 to 1,343 s each on 16 vCPUs (AMD EPYC, Intel Xeon).", "r²SCAN+rVV10 relaxation, 3 runs (10 to 20 atoms): 37 to 126 s each on 16 vCPUs (AMD EPYC).", "r²SCAN+rVV10 single points, 13 runs (20 atoms): 46 to 919 s each on 16 vCPUs (AMD EPYC, Intel Xeon).", "r²SCAN+rVV10 band edges, 4 runs (10 to 20 atoms): 25 to 127 s each on 16 vCPUs (Intel Xeon).", "r²SCAN spin–orbit band edges (10 atoms): 306 s on 16 vCPUs (Intel Xeon).", "HSE06 band edges, 2 runs (10 to 20 atoms): 164 to 1,296 s each on 16 vCPUs (Intel Xeon).", "r²SCAN spin–orbit band edges (20 atoms): 246 s on 60 vCPUs (AMD EPYC)."]}